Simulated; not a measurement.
{"formula": "YbAl2Si2", "space_group": "P-3m1", "property": "Bader charges", "method": {"name": "r²SCAN, with Bader's analysis of the density", "program": "our DFT code", "known_error": "In our tests on over 100 crystals, our DFT code's and VASP's mean charges of an element differed by 0.01 e in the median, and by about 0.3 e at most, in perchlorates, where our DFT code's match a calculation with all the electrons."}, "notes": ["A Bader charge is not an oxidation state: in a salt it's usually smaller, and in an alloy it also counts how the atoms share the space.", "Our own script averages the atoms' charges, and gives any maximum of the density on a bond between two like atoms of a non-metal or metalloid to those atoms.", "Electrons between the atoms, as in an electride, count as an atom's unless the density has a maximum there.", "The values leave out spin–orbit coupling.", "The remaining notes are on the crystal's structure and ground state.", "r²SCAN binds trivalent Yb too weakly, by about 0.6 eV for each Yb atom beyond its usual error, and divalent YbCl₂ by 0.4, in our tests against measurement. It also puts Yb's filled 4f levels too high, which narrows the gap of a compound of divalent Yb or closes it."], "caution": "The crystal's structure or ground state is in some doubt; see the notes after the results.", "values": {"mean_charges_e": {"Yb": 1.4, "Al": 1.84, "Si": -2.54}, "mean_basin_volumes_Å3": {"Yb": 16.5, "Al": 8.2, "Si": 33.8}}, "structure": {"cell": {"a": 4.14, "c": 6.768}, "sites": [["Yb", "1a", 0, 0, 0], ["Al", "2d", "1/3", "2/3", 0.3641], ["Si", "2d", "1/3", "2/3", 0.7431]], "relaxed_in": "r²SCAN", "starting_structure": "a calculated one from the Materials Project"}, "ground_state": {"method": "r²SCAN", "program": "our DFT code", "energy_above_hull_meV_per_atom": 0, "magnetic_order": "none"}, "notes_on_the_results": {"notes": ["The remaining notes are on the crystal's structure and ground state.", "Spin–orbit coupling takes the ground state's density of states at the Fermi level from 0.39 to 1.83 per eV per atom. So large a change may come from a sharp peak, and is then unreliable."]}, "run_times": {"this_property": ["Our DFT code, r²SCAN single point with Bader charges (5 atoms, 1,125 k-points): 13 s on 4 vCPUs (AMD EPYC)."]}}